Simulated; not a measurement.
{"formula": "YMn2PaO8", "space_group": "C2", "property": "electric field gradients and quadrupole couplings", "method": {"name": "r²SCAN+U (U = 1.7 eV on Mn)", "program": "dft", "known_error": "In our tests on 74 crystals, none a known magnet or with a U, 83 quadrupole couplings lay typically 10% from the measured ones, but small ones can be far off, and in four salts with nearly degenerate d orbitals Fe's Mössbauer splittings were mostly 1.6 to 3 times too large."}, "notes": ["The gradients are for atoms at rest. Vzz is the tensor's principal value of largest size. A coupling is the size of eQVzz/h, for the isotope's tabulated quadrupole moment Q (Stone, IAEA, INDC(NDS)-0833, 2021). A site's number counts its element's sites in the structure's order.", "Spin–orbit coupling is left out, which can move the gradients at and beside Pa. In our tests it moved some heavy elements' by next to nothing, and Bi's in Bi₂Se₃ by over half.", "The gradients are those of the magnetic state, whose order, uneven filling of the orbitals or slight distortion can give a site a gradient or an asymmetry that the structure's symmetry forbids. Where it makes a site's atoms differ, the largest is given. An NQR line leaves out the hyperfine field of that order, which would split it.", "The remaining notes are on the crystal's structure and ground state.", "Few compounds of Pa have been made, so a missing competing phase is likelier than usual.", "In our tests on oxides, the gap in r²SCAN with a U missed measured ones by 0.5 eV on average, and was about as often too wide as too narrow.", "r²SCAN+U can choose the wrong magnetic order, or give one to a crystal that really has none."], "caution": "The crystal's structure or ground state is in some doubt; see the notes after the results.", "structure": {"cell": {"a": 6.54, "b": 10.699, "c": 4.849, "beta": 126.61}, "sites": [["Y", "2a", 0, 0, 0], ["Mn", "2a", 0, 0.5551, 0], ["Mn", "2b", 0, 0.7074, 0.5], ["Pa", "2b", 0, 0.2841, 0.5], ["O", "4c", 0.1425, 0.4296, 0.8984], ["O", "4c", 0.155, 0.8327, 0.413], ["O", "4c", 0.2276, 0.5967, 0.4744], ["O", "4c", 0.2318, 0.6705, 0.9787]], "relaxed_in": "r²SCAN+U (U = 1.7 eV on Mn)", "starting_structure": "a calculated one from the Alexandria database"}, "values": {"sites": {"Y": {"Vzz_1e21_V_per_m2": -12.1, "asymmetry": 0.12}, "Mn1": {"Vzz_1e21_V_per_m2": 1.53, "asymmetry": 0.63, "Vzz_axis": "at 52° to its shortest bond (to O)", "isotope": "55Mn", "quadrupole_coupling_size_MHz": 12.2, "highest_NQR_line_MHz": 3.42}, "Mn2": {"Vzz_1e21_V_per_m2": 0.92, "asymmetry": 0.09, "Vzz_axis": "at 72° to its shortest bond (to O)", "isotope": "55Mn", "quadrupole_coupling_size_MHz": 7.32, "highest_NQR_line_MHz": 2.19}, "Pa": {"Vzz_1e21_V_per_m2": null}, "O1": {"Vzz_1e21_V_per_m2": 7.99, "asymmetry": 0.15, "isotope": "17O", "quadrupole_coupling_size_MHz": 4.95, "highest_NQR_line_MHz": 1.48}, "O2": {"Vzz_1e21_V_per_m2": 6.83, "asymmetry": 0.35, "isotope": "17O", "quadrupole_coupling_size_MHz": 4.23, "highest_NQR_line_MHz": 1.24}, "O3": {"Vzz_1e21_V_per_m2": -7.05, "asymmetry": 0.38, "isotope": "17O", "quadrupole_coupling_size_MHz": 4.37, "highest_NQR_line_MHz": 1.28}, "O4": {"Vzz_1e21_V_per_m2": -6.7, "asymmetry": 0.26, "isotope": "17O", "quadrupole_coupling_size_MHz": 4.15, "highest_NQR_line_MHz": 1.23}}}, "ground_state": {"method": "r²SCAN+U", "program": "dft", "energy_above_hull_meV_per_atom": 92, "magnetic_order": "ferromagnetic"}, "notes_on_the_results": {"notes": ["In 10²¹ V/m², Vzz comes out as −53.0 (asymmetry 0.24) at Pa. That isn't given as a value, since the f shell may be partly filled, and this calculation can't be relied on for which of its orbitals are filled.", "By Löwdin's projections, Mn1's d orbitals hold 4.96 electrons, and dxy + dx²−y² − (dxz + dyz)/2 − dz² is +0.01, with z along the axis of Vzz; Mn2's d orbitals hold 4.96 electrons, and dxy + dx²−y² − (dxz + dyz)/2 − dz² is 0.00, with z along the axis of Vzz. These counts move charge from anions to cations, so they compare only between sites with like neighbours, and to about 0.03 electron. A positive imbalance makes Vzz more positive, but uneven p orbitals, which aren't counted, often outweigh it.", "The remaining notes are on the crystal's structure and ground state.", "The crystal's relaxation moved far from the starting structure.", "The crystal's relaxation began in space group I-4 with 12 atoms in the primitive cell, and didn't keep that symmetry.", "The gap depends on the magnetic order: on the k-points of the final runs in r²SCAN+U, an order with opposed spins at +1.6 meV per Mn has a gap about 0.4 eV wider than the given order's."]}, "run_times": {"this_property": ["r²SCAN+U single point with electric field gradients (12 atoms, 384 k-points, spin-polarised): 70 s on 16 vCPUs (Intel Xeon).", "r²SCAN+U single point (12 atoms, 384 k-points, spin-polarised): 65 s on 16 vCPUs (Intel Xeon).", "Together these used 36 vCPU-minutes."]}}